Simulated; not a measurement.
{"formula": "Sr7Mn4O15", "space_group": "P2_1/c", "property": "relaxed structure and formation energy", "method": {"name": "r²SCAN+U (U = 1.7 eV on Mn)", "program": "dft", "known_error": "On oxides and halides with a U in our tests, it missed measured formation enthalpies by 0.03 eV per atom and volumes by 1% on average. Its competing phases and elements may have used any of our builds. Put on one zero, their energies agreed within 0.13 meV per atom in nine of ten, but about one magnetic run in fifty ended in another state."}, "notes": ["A learned potential took the relaxation's first steps, and DFT finished it. No distortion of lower symmetry was looked for, except any that an order of spins or orbitals brings, so the crystal may be unstable against one.", "The hull is built from a list of measured and predicted phases of these elements, in the same method. Most of those were relaxed by a learned potential and then loosely by DFT, which in a few left the potential's cell as it was.", "The energies of the metals with a U, and of O₂, F₂ and Cl₂, each have a shift that is fitted to measured formation enthalpies.", "A label such as Sr1 counts that element's sites, in the structure's order.", "The formation energy is relative to fcc Sr (ferromagnetic in r²SCAN, unlike the real metal; the moments lower that metal by about 8 meV per Sr atom), Mn's fitted energy and O₂'s fitted energy.", "Our list of phases has no other structure of this formula, so none was compared.", "In our tests on oxides, the gap in r²SCAN with a U missed measured ones by 0.5 eV on average, and was about as often too wide as too narrow.", "r²SCAN+U can choose the wrong magnetic order, or give one to a crystal that really has none."], "structure": {"cell": {"a": 6.821, "b": 9.629, "c": 10.378, "beta": 91.85}, "sites": [["Sr", "2a", 0, 0, 0], ["Sr", "4e", 0.1493, 0.1497, 0.303], ["Sr", "4e", 0.3223, 0.0026, 0.6677], ["Sr", "4e", 0.4982, 0.6859, 0.4655], ["Mn", "4e", 0.0758, 0.666, 0.9259], ["Mn", "4e", 0.2784, 0.6693, 0.7212], ["O", "2c", 0, 0, 0.5], ["O", "4e", 0.007, 0.6008, 0.7537], ["O", "4e", 0.1629, 0.245, 0.5479], ["O", "4e", 0.1784, 0.6754, 0.3377], ["O", "4e", 0.1831, 0.7246, 0.083], ["O", "4e", 0.3372, 0.5818, 0.8842], ["O", "4e", 0.3396, 0.5185, 0.6237], ["O", "4e", 0.476, 0.2473, 0.7879]], "relaxed_in": "r²SCAN+U (U = 1.7 eV on Mn)", "before_relaxation": {"source": "a calculated one from the Materials Project", "space_group": "P2_1/c", "cell": {"a": 6.827, "b": 9.634, "c": 10.351, "beta": 91.94}, "sites": [["Sr", "2a", 0, 0, 0], ["Sr", "4e", 0.1491, 0.149, 0.3037], ["Sr", "4e", 0.3216, 0.0032, 0.6666], ["Sr", "4e", 0.498, 0.6856, 0.4655], ["Mn", "4e", 0.0762, 0.6672, 0.9251], ["Mn", "4e", 0.2785, 0.6694, 0.7213], ["O", "2c", 0, 0, 0.5], ["O", "4e", 0.0073, 0.6013, 0.7531], ["O", "4e", 0.1626, 0.245, 0.5489], ["O", "4e", 0.1786, 0.6744, 0.3368], ["O", "4e", 0.183, 0.7262, 0.0822], ["O", "4e", 0.3368, 0.5822, 0.8851], ["O", "4e", 0.3401, 0.5183, 0.6247], ["O", "4e", 0.4763, 0.2473, 0.7874]]}}, "values": {"formation_energy_eV_per_atom": -2.709, "energy_above_hull_meV_per_atom": 0, "band_gap_eV": 2.7, "gap_is_direct": true, "least_direct_gap_eV": 2.7, "density_g_per_cm3": 5.23, "volume_Å3_per_atom": 13.1, "magnetic_order": "antiferromagnetic", "kind_of_order_is_decided_in_this_method": true, "net_moment_μB_per_formula_unit": 0.0, "dimensions_of_bonding": 3, "is_polar": false, "nearest_neighbours_Å": {"Mn–O": 1.82, "Sr–O": 2.41}, "neighbours": {"Sr1 and Sr3": "10 O at 2.52 to 3.12 Å", "Sr2": "10 O at 2.45 to 2.84 Å", "Sr4": "8 O at 2.41 to 2.72 Å", "Mn1 and Mn2": "6 O at 1.82 to 2.05 Å [MnO₆ octahedron, uneven bonds, angles 79 to 95°]", "O1": "2 Mn at 1.85 Å (180° apart) and 4 Sr (2 at 2.73 and 2 at 2.76 Å)", "O2 and O4": "2 Mn at 1.92 to 2.05 Å (81° apart) and 4 Sr at 2.52 to 2.81 Å", "O3, O7 and O8": "1 Mn at 1.82 to 1.84 Å and 5 Sr at 2.41 to 3.12 Å", "O5": "2 Mn at 1.85 and 1.86 Å (164° apart) and 4 Sr (3 at 2.53 to 2.69 and 1 at 3.04 Å)", "O6": "2 Mn at 1.92 and 2.02 Å (81° apart) and 4 Sr (3 at 2.52 to 2.69 and 1 at 3.06 Å)"}, "shortest_distances_of_other_pairs_Å": {"Mn–Mn": 2.57, "Sr–Mn": 3.09, "Sr–Sr": 3.54}, "lowest_mixture_of_other_formulas": [{"formula": "Sr2MnO4", "space_group": "I4/mmm", "share_of_atoms": 0.808, "formation_energy_eV_per_atom": -2.74, "structure_is_from": "the Materials Project"}, {"formula": "SrMnO3", "space_group": "C222_1", "share_of_atoms": 0.192, "formation_energy_eV_per_atom": -2.551, "structure_is_from": "the Materials Project"}], "energy_above_that_mixture_meV_per_atom": -6}, "notes_on_the_results": {"notes": ["Through its 8 to 10 O, each Sr shares faces with 5 to 7 Sr and 3 to 5 Mn, edges with 1 to 4 Sr, and corners with 6 to 9 Sr and 1 to 4 Mn. Through its 6 O, Mn1 shares faces with 7 Sr and 1 Mn, and corners with 4 Sr and 2 Mn (Mn–O–Mn 164 to 180°). Through its 6 O, Mn2 shares faces with 7 Sr and 1 Mn, and corners with 5 Sr and 1 Mn (Mn–O–Mn 164°).", "The relaxed crystal is itself among the listed phases, one from the Materials Project, and the Materials Project or the COD lists a sample in its space group.", "Occupations of the d shells' natural orbitals, out of 1 for each spin, with U = 1.7 eV on Mn: Mn1, majority 0.99 × 3, 0.48, 0.45 and minority 0.34, 0.32, 0.16 × 2, 0.15; Mn2, majority 0.99 × 3, 0.49, 0.47 and minority 0.33, 0.32, 0.16, 0.15 × 2.", "The band gap is direct, at the zone-boundary point k = (0.5, 0, 0). The conduction bands are as low at Γ, to within 0.01 eV. Here k is in the reciprocal axes of the conventional cell."]}, "run_times": {"relaxation_and_ground_state": ["The learned potential PET-OMat, first guess at the structure, which DFT may not use (52 atoms): 9 s on 4 vCPUs (Intel Xeon).", "r²SCAN+U single point, 57 runs: from 16 s (52 atoms, 16 k-points, spin-polarised, light settings) to 1.9 min (52 atoms, 60 k-points, spin-polarised) on 16 vCPUs (AMD EPYC), summing to 31 min.", "r²SCAN+U relaxation, 3 runs (52 atoms, 16 k-points, spin-polarised): from 37 s (6 steps) to 74 s (5 steps) on 16 vCPUs (AMD EPYC), summing to 2.8 min.", "r²SCAN+U single point with band energies, 2 runs (52 atoms, 60 k-points, spin-polarised): 2.9 min (bands at 47 k-points) and 3.6 min (bands at 61 k-points) on 16 vCPUs (AMD EPYC).", "Together these used 11 vCPU-hours."]}}